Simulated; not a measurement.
{"formula": "LaCu2Zn10", "space_group": "Fmmm", "property": "relaxed structure and formation energy", "method": {"name": "r²SCAN", "program": "dft", "known_error": "On alloys and other crystals with few anions or none in our tests, it missed measured formation enthalpies by 0.05 eV per atom and volumes by 1.5% on average. Its competing phases and elements may have used any of our builds. Put on one zero, their energies agreed within 0.13 meV per atom in nine of ten, but about one magnetic run in fifty ended in another state."}, "notes": ["A learned potential took the relaxation's first steps, and DFT finished it. No distortion of lower symmetry was looked for, except any that an order of spins or orbitals brings, so the crystal may be unstable against one.", "The hull is built from a list of measured and predicted phases of these elements, in the same method. Most of those were relaxed by a learned potential and then loosely by DFT, which in a few left the potential's cell as it was.", "In our tests the cohesive energies of 22 transition metals missed by 0.4 eV per atom on average, and a compound carries its elements' errors in proportion.", "The states at the Fermi level are averaged over about 0.1 eV.", "A label such as Zn1 counts that element's sites, in the structure's order.", "The formation energy is relative to double hcp La, fcc Cu and hcp Zn.", "Our list of phases has no other structure of this formula, so none was compared."], "structure": {"cell": {"a": 4.956, "b": 12.702, "c": 12.616}, "sites": [["La", "4a", 0, 0, 0], ["Cu", "8e", 0.25, 0.25, 0], ["Zn", "8d", 0.25, 0, 0.25], ["Zn", "16m", 0, 0.1174, 0.3892], ["Zn", "16m", 0, 0.1805, 0.1739]], "relaxed_in": "r²SCAN", "before_relaxation": {"source": "a calculated one from the Alexandria database", "space_group": "Fmmm", "cell": {"a": 4.997, "b": 12.851, "c": 12.885}, "sites": [["La", "4a", 0, 0, 0], ["Cu", "8e", 0.25, 0.25, 0], ["Zn", "8d", 0.25, 0, 0.25], ["Zn", "16m", 0, 0.1152, 0.3912], ["Zn", "16m", 0, 0.1814, 0.1729]]}}, "values": {"formation_energy_eV_per_atom": -0.217, "energy_above_hull_meV_per_atom": 60, "cohesive_energy_eV_per_atom": 2.25, "band_gap_eV": 0.0, "states_at_fermi_level_per_eV_per_atom": 0.28, "unenhanced_sommerfeld_coefficient_mJ_per_K2_per_mol_of_atoms": 0.67, "density_g_per_cm3": 7.69, "volume_Å3_per_atom": 15.27, "magnetic_order": "none", "dimensions_of_bonding": 3, "is_polar": false, "nearest_neighbours_Å": {"Cu–Cu": 2.48, "Zn–Zn": 2.48, "Cu–Zn": 2.52, "La–Zn": 3.17}, "neighbours": {"La": "16 Zn (4 at 3.17, 8 at 3.21 and 4 at 3.39 Å) and 4 Cu at 3.41 Å", "Cu": "2 Cu at 2.48 Å, 8 Zn (4 at 2.52 and 4 at 2.67 Å) and 2 La at 3.41 Å [icosahedron]", "Zn1": "10 Zn (2 at 2.48, 4 at 2.62 and 4 at 2.78 Å) and 2 La at 3.39 Å [icosahedron]", "Zn2": "2 Cu at 2.52 Å, 8 Zn at 2.62 to 2.98 Å and 2 La at 3.21 Å [distorted icosahedron]", "Zn3": "11 Zn at 2.61 to 3.14 Å, 2 Cu at 2.67 Å and 1 La at 3.17 Å"}, "lowest_mixture_of_other_formulas": [{"formula": "LaCu2Zn9", "space_group": "I4_1/amd", "share_of_atoms": 0.795, "formation_energy_eV_per_atom": -0.292, "structure_is_from": "Alexandria"}, {"formula": "LaZn13", "space_group": "Fm-3c", "share_of_atoms": 0.15, "formation_energy_eV_per_atom": -0.249, "structure_is_from": "the Materials Project"}, {"formula": "Cu5Zn8", "space_group": "I-43m", "share_of_atoms": 0.056, "formation_energy_eV_per_atom": -0.126, "structure_is_from": "the Materials Project"}], "energy_above_that_mixture_meV_per_atom": 60}, "notes_on_the_results": {"notes": ["No lower state came from starting with parallel spins."]}, "run_times": {"relaxation_and_ground_state": ["The learned potential PET-MAD, first guess at the structure, which DFT may not use (13 atoms): 12 s on 4 vCPUs (AMD EPYC).", "r²SCAN single point, 4 runs (13 atoms): from 21 s (160 k-points, light settings) to 36 s (160 k-points, spin-polarised, light settings) on 4 vCPUs (Intel Xeon), summing to 1.9 min.", "r²SCAN single point (13 atoms, 500 k-points): 14 s on 16 vCPUs (Intel Xeon).", "r²SCAN relaxation (13 atoms, 180 k-points, 5 steps): 7 s on 16 vCPUs (AMD EPYC).", "r²SCAN single point with band energies (13 atoms, 256 k-points, bands at 224 k-points): 17 s on 16 vCPUs (AMD EPYC).", "Together these used 18 vCPU-minutes."]}}